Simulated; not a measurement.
{"series": "Loss of OSiMe3 from Te(OSiMe3)Z as a radical, in the gas", "what_changes": "the ligand Z, which stays", "about": "These values are gathered from the members' own records, and the series may have further members that aren't given here. A pair of members is compared in the methods that have both. The methods disagree on it if two put it in opposite orders, each by more than any stated margin, and it's otherwise too close to tell if one is within that margin. Signs are counted likewise. A percentage is null where the mean size is within the margin. Agreement between methods doesn't show that they're right.", "quantities": [{"quantity": "the reaction's enthalpy at 298 K, in kJ/mol", "methods_and_checks": ["Single points, in Gaussian bases, on PBE0-D3(BJ) structures, with shared vibrational and spin–orbit terms. CCSD(T) is in a triple-zeta basis, with MP2's correction to quadruple zeta. A member may never have been made. The check that follows covers only the members that are marked as within it. On 36 measured main-group bond enthalpies (nearly all to H, halogens or alkyls, and none of them to Ga or In), ωB97M-V is off by a mean of 10 kJ/mol (3.1%), and passes the marks that were set beforehand."], "members": [{"member": "TeH(OSiMe3) (Z = H)", "note": "TeH has a degenerate ground state, whose spin–orbit lowering (about 22 kJ/mol to first order) is treated only roughly, and may be missed in part or wholly. Every method shares that error.", "ωB97M-V": 254.2, "PBE0-D3(BJ)": 248.8, "r²SCAN-D4": 240.4, "ωB97M(2)": 265.9, "CCSD(T)": 264.0}, {"member": "TeMe(OSiMe3) (Z = Me)", "note": "TeMe has a degenerate ground state, whose spin–orbit lowering (about 22 kJ/mol to first order) is treated only roughly, and may be missed in part or wholly. Every method shares that error.", "ωB97M-V": 267.1, "PBE0-D3(BJ)": 260.3, "r²SCAN-D4": 252.5, "ωB97M(2)": 279.1, "CCSD(T)": 277.3}, {"member": "TeCl(OSiMe3) (Z = Cl)", "note": "TeCl has a degenerate ground state, whose spin–orbit lowering (about 22 kJ/mol to first order) is treated only roughly, and may be missed in part or wholly. Every method shares that error.", "ωB97M-V": 272.8, "PBE0-D3(BJ)": 267.2, "r²SCAN-D4": 261.1, "ωB97M(2)": 285.9, "CCSD(T)": 283.3}, {"member": "Te(OSiMe3)2 (Z = OSiMe3, trimethylsiloxo)", "ωB97M-V": 291.3, "PBE0-D3(BJ)": 283.9, "r²SCAN-D4": 276.6, "ωB97M(2)": 302.1, "CCSD(T)": 301.4}], "agreement": {"margin": 4.0, "all methods": {"on_each_member's_sign": {"agree": 4, "disagree": 0}, "on_each_pair's_order": {"agree": 6, "disagree": 0}}, "PBE0-D3(BJ) against ωB97M-V": {"on_each_member's_sign": {"agree": 4, "disagree": 0}, "on_each_pair's_order": {"agree": 6, "disagree": 0}, "mean_difference": -6.3, "mean_absolute_difference_as_percent_of_the_mean_size": 2.3, "mean_absolute_difference_in_changes_between_members_as_percent_of_their_mean_size": 6.2}, "r²SCAN-D4 against ωB97M-V": {"on_each_member's_sign": {"agree": 4, "disagree": 0}, "on_each_pair's_order": {"agree": 6, "disagree": 0}, "mean_difference": -13.7, "mean_absolute_difference_as_percent_of_the_mean_size": 5.0, "mean_absolute_difference_in_changes_between_members_as_percent_of_their_mean_size": 8.4}, "ωB97M(2) against ωB97M-V": {"on_each_member's_sign": {"agree": 4, "disagree": 0}, "on_each_pair's_order": {"agree": 6, "disagree": 0}, "mean_difference": 11.9, "mean_absolute_difference_as_percent_of_the_mean_size": 4.4, "mean_absolute_difference_in_changes_between_members_as_percent_of_their_mean_size": 6.2}, "CCSD(T) against ωB97M-V": {"on_each_member's_sign": {"agree": 4, "disagree": 0}, "on_each_pair's_order": {"agree": 6, "disagree": 0}, "mean_difference": 10.1, "mean_absolute_difference_as_percent_of_the_mean_size": 3.7, "mean_absolute_difference_in_changes_between_members_as_percent_of_their_mean_size": 1.9}}}, {"quantity": "the length of the bond that breaks, in Å", "methods_and_checks": ["Relaxed in PBE0-D3(BJ), in the DFT code. On 33 measured gas-phase bond lengths, PBE0-D3(BJ) is off by a mean of 0.009 Å (0.5%), and passes the marks that were set beforehand."], "members": [{"member": "TeH(OSiMe3) (Z = H)", "PBE0-D3(BJ)": 1.95}, {"member": "TeMe(OSiMe3) (Z = Me)", "PBE0-D3(BJ)": 1.957}, {"member": "TeCl(OSiMe3) (Z = Cl)", "PBE0-D3(BJ)": 1.927}, {"member": "Te(OSiMe3)2 (Z = OSiMe3, trimethylsiloxo)", "PBE0-D3(BJ)": 1.937}]}]}